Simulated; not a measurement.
{"formula": "Ni12Al3Ge", "space_group": "P4/mmm", "property": "orbital make-up of the electronic states", "method": {"name": "r²SCAN, with Löwdin's projections of the states", "program": "our DFT code", "known_error": "In our tests on 61 crystals, our DFT code and VASP agreed within 0.05 eV on a centre and 1 point on a share nine times in ten, but another choice of orbitals often changes a share by 10 to 60% of itself, and typically moves a centre by 0.1 eV, or by 0.3 for an early metal's d and 0.7 for a metal's p."}, "notes": ["Our DFT code projects the states on free atoms' orbitals, made orthogonal by Löwdin's method, and our own script averages over energy, so counts and shares are approximate.", "A shell's centre is the mean energy of the middle 80% of its filled states, over all its element's atoms, and its marks are the means around their 10% and 90% points. Its count includes its share of the bonds, so a formally empty shell has one too.", "Energies are from the Fermi level, and states are counted down to −12 eV, or −17 for Al 3p, Ge 4s and Ge 4p. A shell may have gaps between its marks, so its centre is a mean and needn't be a level. Weight in a distant band can pull a mark far out, and the centre too.", "Densities of states are of both spins, and are converged to about 5%, except beside narrow peaks and in dips. Those at the Fermi level are averaged over about 0.1 eV, so beside a steep edge they take in its tail.", "The rest of the states lies in shells that aren't named, such as most elements' outer s, or in no orbital, as between the atoms. Most metals' empty p shells aren't projected on, so their neighbours' counts and shares take in part of that weight."], "caution": "The crystal's structure or ground state is in some doubt; see the notes after the results.", "values": {"filled_shells": {"Ni 3d": {"electrons_per_atom": 8.9, "centre_eV": -2.07, "lower_mark_eV": -3.9, "upper_mark_eV": -0.7}, "Al 3p": {"electrons_per_atom": 2.4, "centre_eV": -4.36, "lower_mark_eV": -7.4, "upper_mark_eV": -1.8}, "Ge 4s": {"electrons_per_atom": 1.5, "centre_eV": -9.71, "lower_mark_eV": -11.8, "upper_mark_eV": -2.9}, "Ge 4p": {"electrons_per_atom": 3.0, "centre_eV": -4.99, "lower_mark_eV": -7.4, "upper_mark_eV": -2.2}}, "states_at_the_fermi_level_per_eV_per_atom": 0.59, "mean_states_per_eV_per_atom_in_ranges_from_the_fermi_level": {"−1.5 to 0 eV": 1.87, "−0.3 to 0 eV": 0.51, "0 to 0.3 eV": 0.61, "0 to 1.5 eV": 0.43}, "shares_at_the_fermi_level_percent": {"Ni 3d": 83, "Al 3p": 5, "Ge 4p": 2, "the rest": 10}, "states_at_the_fermi_level_per_eV_per_atom_of_its_element": {"Ni 3d": 0.66, "Al 3p": 0.15, "Ge 4s": 0.037, "Ge 4p": 0.19}}, "structure": {"cell": {"a": 3.527, "c": 14.128}, "sites": [["Ni", "1a", 0, 0, 0], ["Ni", "1b", 0, 0, 0.5], ["Ni", "2g", 0, 0, 0.2506], ["Ni", "4i", 0, 0.5, 0.1249], ["Ni", "4i", 0, 0.5, 0.375], ["Al", "1c", 0.5, 0.5, 0], ["Al", "2h", 0.5, 0.5, 0.2492], ["Ge", "1d", 0.5, 0.5, 0.5]], "relaxed_in": "r²SCAN", "starting_structure": "a calculated one from the Alexandria database"}, "ground_state": {"method": "r²SCAN", "program": "our DFT code", "energy_above_hull_meV_per_atom": 1, "magnetic_order": "ferromagnetic"}, "notes_on_the_results": {"notes": ["Within 1.5 eV of the Fermi level the density of states, per eV and atom and averaged over about 0.1 eV, is highest (3.17) at −1.35 eV. It stays above half of that from −1.78 to −0.58 eV, which reaches beyond those 1.5 eV. Within 1.5 eV of the Fermi level it is lowest (0.31) at +0.50 eV.", "The remaining notes are on the crystal's structure and ground state.", "DFT often gives a metal weak moments that the real one lacks, so this one's may not be real."]}, "run_times": {"this_property": ["Our DFT code, r²SCAN single point with density of states (16 atoms, 300 k-points, 1,805-point k-mesh for the density of states, spin-polarised): 58 s on 16 vCPUs (AMD EPYC)."]}}